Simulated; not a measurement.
{"formula": "Ba2Ag", "space_group": "Pnma", "property": "orbital make-up of the electronic states", "method": {"name": "r²SCAN, with Löwdin's projections of the states", "program": "our DFT code", "known_error": "In our tests on 61 crystals, our DFT code and VASP agreed within 0.05 eV on a centre and 1 point on a share nine times in ten, but another choice of orbitals often changes a share by 10 to 60% of itself, and typically moves a centre by 0.1 eV, or by 0.3 for an early metal's d and 0.7 for a metal's p."}, "notes": ["Our DFT code projects the states on free atoms' orbitals, made orthogonal by Löwdin's method, and our own script averages over energy, so counts and shares are approximate.", "A shell's centre is the mean energy of the middle 80% of its filled states, over all its element's atoms, and its marks are the means around their 10% and 90% points. Its count includes its share of the bonds, so a formally empty shell has one too.", "Energies are from the Fermi level, and states are counted down to −12 eV, or −17 for Ba 5p. A shell may have gaps between its marks, so its centre is a mean and needn't be a level. Weight in a distant band can pull a mark far out, and the centre too.", "Densities of states are of both spins, and are converged to about 5%, except beside narrow peaks and in dips. Those at the Fermi level are averaged over about 0.1 eV, so beside a steep edge they take in its tail.", "The rest of the states lies in shells that aren't named, such as most elements' outer s, or in no orbital, as between the atoms. Most metals' empty p shells aren't projected on, so their neighbours' counts and shares take in part of that weight.", "The empty d shell of Ba is projected on for the shares, and not for the counts.", "The d shell of Ba is wide enough to take in part of the neighbours' states, so its weight at the Fermi level can be too high.", "These states are calculated without spin–orbit coupling, which would split Ba 5p."], "caution": "The crystal's structure or ground state is in some doubt; see the notes after the results.", "structure": {"cell": {"a": 10.257, "b": 4.464, "c": 11.992}, "sites": [["Ba", "4c", 0.0004, 0.25, 0.201], ["Ba", "4c", 0.31, 0.25, 0.981], ["Ag", "4c", 0.2326, 0.25, 0.6975]], "relaxed_in": "r²SCAN", "starting_structure": "a calculated one from the Alexandria database"}, "values": {"filled_shells": {"Ba 5p": {"electrons_per_atom": 6.0, "centre_eV": -14.58, "lower_mark_eV": -14.8, "upper_mark_eV": -14.4}, "Ag 4d": {"electrons_per_atom": 9.9, "centre_eV": -4.9, "lower_mark_eV": -5.0, "upper_mark_eV": -4.8}}, "states_at_the_fermi_level_per_eV_per_atom": 0.78, "mean_states_per_eV_per_atom_in_ranges_from_the_fermi_level": {"−1.5 to 0 eV": 0.67, "−0.3 to 0 eV": 0.75, "0 to 0.3 eV": 0.9, "0 to 1.5 eV": 1.35}, "shares_at_the_fermi_level_percent": {"Ba 5d": 78, "Ag 4d": 1, "the rest": 21}, "states_at_the_fermi_level_per_eV_per_atom_of_its_element": {"Ba 5d": 0.91, "Ag 4d": 0.021}}, "ground_state": {"method": "r²SCAN", "program": "our DFT code", "energy_above_hull_meV_per_atom": null, "magnetic_order": "antiferromagnetic"}, "notes_on_the_results": {"notes": ["Within 1.5 eV of the Fermi level the density of states, per eV and atom and averaged over about 0.1 eV, is highest (1.85) at +1.45 eV. Within 1.5 eV of the Fermi level it is lowest (0.068) at the lower end of that range.", "The remaining notes are on the crystal's structure and ground state.", "The crystal's relaxation moved far from the starting structure.", "The spin density's absolute value adds up to 0.78 μB per formula unit, and the moments within atomic spheres, without their signs, to 0.04. Before it's relaxed, this state lies 7.1 meV per atom below the one without spin. Another pattern of the spins is too close in energy to rank, so the pattern is in doubt, and with it the bands near the Fermi level. DFT often gives a metal weak moments that the real one lacks, so this one's may not be real.", "The energy above the hull has no value, since the competing phases weren't searched for spins that no one atom holds, which could lower them too. Another structure of this formula, one built by analogy with a form of Mg₂Ag, in space group I4/mmm, lies 19 meV per atom below the crystal's state without spin."]}, "run_times": {"this_property": ["Our DFT code, r²SCAN single point with density of states, 4 runs (12 atoms, 96 k-points, 630-point k-mesh for the density of states, spin-polarised): 9.8 to 22 min each on 16 vCPUs (Intel Xeon), summing to 60 min.", "Of these, the runs added for the analysis of the shells (methods run: r²SCAN) used 7.6 vCPU-hours.", "Of these, the runs added for the analysis of the Fermi level (methods run: r²SCAN) used 8.5 vCPU-hours.", "A calculation may also rest on runs that weren't added for it."]}}